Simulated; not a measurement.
{"formula": "Y4Al4O11", "space_group": "P1", "property": "point defect", "of": {"defect": "O vacancy", "site": ["O", "1a", 0.2186, 0.8432, 0.707]}, "method": {"name": "r²SCAN supercell at one k-point, searched from several starting structures in PBEsol, corrected for its size, and set against HSE06's band edges", "program": "VASP 6.6.1, with our DFT code for the band edges and the permittivity, and pydefect 0.10.1 for the correction", "known_error": "Seven anion vacancies' levels were 0.6 eV from measured ones on average; formation energies were 0.5 eV off for Schottky and Frenkel pairs, nearly all in halides, and a like calculation of neutral oxygen vacancies was 0.8 eV off."}, "notes": ["The remaining notes are on the crystal's structure and ground state.", "The gap in r²SCAN is typically 20 to 30% too narrow, by our tests."], "caution": "Some of these results are doubtful; see the notes after them.", "structure": {"cell": {"a": 5.183, "b": 5.309, "c": 7.375, "alpha": 89.96, "beta": 89.92, "gamma": 89.84}, "sites": [["Y", "1a", 0, 0, 0], ["Y", "1a", 0.0222, 0.1017, 0.5], ["Y", "1a", 0.4956, 0.6001, 0.5039], ["Y", "1a", 0.5221, 0.4998, 0.0019], ["Al", "1a", 0.0102, 0.5513, 0.2509], ["Al", "1a", 0.0111, 0.5493, 0.7503], ["Al", "1a", 0.5112, 0.0492, 0.751], ["Al", "1a", 0.5113, 0.0505, 0.2516], ["O", "1a", 0.0941, 0.5709, 0.0002], ["O", "1a", 0.2194, 0.8424, 0.294], ["O", "1a", 0.2186, 0.8432, 0.707], ["O", "1a", 0.3032, 0.3432, 0.2966], ["O", "1a", 0.4267, 0.0738, 0], ["O", "1a", 0.5908, 0.0321, 0.5018], ["O", "1a", 0.7177, 0.7579, 0.7944], ["O", "1a", 0.7194, 0.7603, 0.2058], ["O", "1a", 0.8018, 0.2588, 0.7934], ["O", "1a", 0.8037, 0.2583, 0.2066], ["O", "1a", 0.9266, 0.531, 0.5004]], "relaxed_in": "r²SCAN", "starting_structure": "a calculated one from the Open Quantum Materials Database"}, "values": {"host_band_gap_eV": 2.77, "stable_charges": [1, 0, -1, -2], "transition_levels": [{"charges": "+1/0", "above_valence_band_eV": 0.49, "below_conduction_band_eV": 2.28}, {"charges": "0/-1", "above_valence_band_eV": 2.08, "below_conduction_band_eV": 0.69}, {"charges": "-1/-2", "above_valence_band_eV": 2.46, "below_conduction_band_eV": 0.3}], "formation_energy_with_fermi_level_at_valence_band_top_eV": {"+2": 1.09, "+1": 0.55, "0": 1.04, "-1": 3.12, "-2": 5.59}, "formation_energy_with_fermi_level_in_mid_gap_eV": 1.04, "growth_for_these_energies": {"favours_the_defect": "most", "chemical_potentials_from_elements_at_0_K_eV": {"O": -5.55}, "in_equilibrium_with": ["the phases into which the crystal would decompose, in its place", "solid YAl₂ from the Materials Project", "solid Y₂O₃ from the Materials Project", "solid YAlO₃ from the Materials Project"]}, "unpaired_electrons": {"+1": 1, "0": 0, "-1": 1, "-2": 0}, "capture_of_a_carrier": {"charge_before": -1, "captures": "hole", "zero_phonon_line_eV": 2.08, "relaxation_energy_eV": 0.66, "mean_phonon_energy_meV": 57, "huang_rhys_factor": 11.6, "classical_barrier_to_nonradiative_capture_eV": 0.77, "emission_peak_if_radiative_eV": 1.43, "emission_width_at_300_K_eV": 0.51}}, "ground_state": {"method": "r²SCAN", "program": "our DFT code", "energy_above_hull_meV_per_atom": 82, "magnetic_order": "none"}, "notes_on_the_results": {"notes": ["The perfect crystal gains by a distortion that a defect or a carrier set off in another calculation, so it is probably unstable at 0 K, and these numbers are for the undistorted form.", "Charges from +2 to −2 were calculated, in a supercell of 76 atoms whose images lie 10.4 Å apart. There, at one mean-value k-point, away from Γ, VASP relaxed 13 defect structures with PBEsol, and then, with r²SCAN, the best at each charge that the defect held. A relaxation stops, often at its first step in the second functional, once it is predicted to gain under 4 meV more in the first or 8 meV in the second, and that gain is counted. One that runs out of steps may have up to 50 meV left. The size correction (after Kumagai and Oba) uses a static permittivity of 17 to 21 by axis. Of three sites it is on the one that is lowest at a charge of 0, by 0.16 and 0.40 eV in PBEsol. Its other charges were started only there, and on another site its levels may differ. Of the eleven sites that O has, only three were calculated.", "Aligned by the mean electrostatic potential, HSE06's valence-band top lies 0.32 eV below r²SCAN's, and its conduction-band bottom 0.23 eV above r²SCAN's, whose gap is 2.22 eV with the supercell's settings. Unless it is said below, a deep level stays put while those edges move, so its depth changes by that edge's shift.", "At a charge of 0, its 2 nearest Al (at first 1.91 Å away) move by under 0.05 Å on average, and its nearest Y (at first 2.29 Å away) moves about 0.05 Å inwards. At a charge of −1, with one unpaired electron and 69% of the atoms' spin on five Y, its 2 nearest Al (at first 1.91 Å away) move about 0.05 Å inwards, and its nearest Y (at first 2.29 Å away) moves about 0.15 Å inwards. At a charge of +1, with one unpaired electron and 53% of the atoms' spin on four Y, its 2 nearest Al (at first 1.91 Å away) move by under 0.05 Å on average, and its nearest Y (at first 2.29 Å away) moves by under 0.05 Å on average. At a charge of −2, its 2 nearest Al (at first 1.91 Å away) move about 0.05 Å inwards, and its nearest Y (at first 2.29 Å away) moves about 0.25 Å inwards.", "These energies put the crystal 82 meV per atom above its competing phases of other formulas, so it is taken as level with them, which narrows the chemical potentials' range or fixes them.", "At a charge of −1 the defect can capture a hole from the valence-band top, which frees 2.08 eV. The atoms then move, by 1.9 amu^½ Å in mass-weighted distance, and give 0.66 eV to phonons, so the emission peaks at 1.43 eV. Of that relaxation, 0.31 eV is the correction for the cell's size, mostly for the ions' polarisation beyond it. The motion and its forces are only those within the cell. By the forces that set off that motion, the phonons' mean energy is 57 meV, and so the Huang–Rhys factor is 12. That makes the band 0.46 eV wide at half its height in the cold, and 0.51 eV at 300 K. The two states' parabolas cross 0.77 eV up, which is the classical barrier to capture without light. Any error in HSE06's gap passes into these energies. Stiff modes rule the phonons' mean energy, so the Huang–Rhys factor is a lower bound. In our tests in GaN, this method's emission peaks were 0.15 to 0.9 eV too low.", "O₂ is taken as no richer than at 1000 K and 1 bar, and all else is at 0 K. No growth is in equilibrium with so unstable a crystal. Its own atoms' chemical potentials are on average 0.08 eV higher than those that are used, and one element's may be many times that, which would shift the formation energies, but not the levels.", "At a charge of +2, where it isn't stable, the last carriers may be the band's own, which only so small a cell holds near the defect. HSE06 often makes so wide a gap too narrow, by a few tenths of an eV or, in the widest, by over 2 eV, so levels may lie further from one edge or both than is given, and one just inside the true gap may be missed. The edges' error also passes into the formation energies of charged states, and of those with a shallow or localised carrier."]}, "run_times": {"this_property": ["Our DFT code, r²SCAN single point (19 atoms, 48 k-points): 2 s on one H100 GPU.", "Our DFT code, HSE06 single point with band energies (19 atoms, 48 k-points, bands at 3 k-points): 2.4 min on 16 vCPUs (AMD EPYC).", "Our DFT code, r²SCAN single point with band energies (19 atoms, 96 k-points, bands at 4 k-points): 29 s on 4 vCPUs (Intel Xeon 6975P-C).", "Our DFT code, r²SCAN DFPT Γ-point phonons, permittivity and Born charges with their ground state (19 atoms, 72 k-points, further k-points of its own for the field's response): 58 s on 16 vCPUs (AMD EPYC).", "pydefect, finite-size charge corrections, 14 runs: 2 to 3 s each on 4 vCPUs (AMD EPYC), summing to 35 s.", "Its runs, timed or not, include those on the perfect crystal, and any on an element, but not those behind its hull of competing phases."]}}